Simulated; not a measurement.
{"material": "amorphous Si₀.₆Al₀.₄O₀.₄N₀.₉₃ on 4H-SiC", "family": "amorphous insulators on GaN and silicon carbide", "design": {"channel": "4H-SiC", "host": "Si", "guest": "Al", "share": 0.4, "nitrogen": 0.7}, "what": "one periodic stack of amorphous Si₀.₆Al₀.₄O₀.₄N₀.₉₃ and 4H-SiC(0001), with two interfaces", "formula": "Al22C120H24N58O24Si153", "method": "Quenched from the melt with the learned potential PET-MAD, and partly relaxed in r²SCAN with the channel's inner planes held. The barriers use this stack's line-up, HSE06 edges for the channel, and dielectric-dependent PBE0 edges for the vibrating glass. The channel is two mirrored halves, whose backs are capped with hydrogen and face each other across a gap.", "check_against_measurements": {"summary": "Barriers for holes were compared with 18 photoemission values from three groups, mostly of simple oxides on GaN. A change of insulator within one group's values was 0.63 eV off, against 1.03 eV for predicting no change, but among the metal oxides alone it was hardly better than predicting no change. Barriers for electrons failed the same check (1.6 eV off, no better than no change), and oxynitrides, the interface's own dipole and the other properties are unchecked.", "properties": {"barrier for holes": {"bar": "missed, with an error in a change of 0.63 eV, where 0.5 was allowed and predicting no change gives 1.03", "least_change_taken_as_resolved": "0.65 eV"}}, "failed": {"barrier for electrons": "an error in a change of 1.63 eV, against a bar of 0.50 and 1.60 for predicting no change"}}, "known_limit": "Against 12 measured cases on GaN and SiC, ten of this method's conduction edges were within about 0.8 eV, as often high as low. MgO's was about 3 eV too low, and that of an oxide of Al and Ti 1.5 eV too high. So a change in the barrier for electrons between insulators was no better than predicting none.", "caveats": ["By our own rule, a cell is partly crystallised if its cations' strongest Bragg peak is over half a perfect crystal's. Glassy ones have 0.15 to 0.4 of it, and some lie between.", "The hybrid's gaps of these glasses can miss those of real films by about 2 eV either way. Silica's is 9.9 eV against a measured 8.9 (Afanas'ev and Stesmans, 2000), and MgO's barriers on GaN are 2.3 eV for holes and 0.1 for electrons, against a measured 1.2 and 2.8 (Supardan and colleagues, 2019)."], "quench_ps": 13.8, "partly_crystallised": false, "strongest_bragg_peak_of_the_cations": 0.179, "barriers_ev": {"electrons": 0.613, "holes": 1.302}, "r2scan_gap_at_one_k_point_ev": 1.552, "largest_force_left_ev_angstrom": 0.102, "structure_from_learned_potential": {"lattice_angstrom": [[9.228, 5.328, 0.0], [-9.228, 5.328, 0.0], [0.0, 0.0, 44.955]], "sites_fractional": [["Si", 0.0057, 0.5051, 0.6105], ["Si", 0.1713, 0.8379, 0.6074], ["Si", 0.0037, 0.9944, 0.6118], ["Si", 0.156, 0.3272, 0.6125], ["Si", 0.3369, 0.6672, 0.6092], ["Si", 0.3416, 0.1768, 0.609], ["Si", 0.5128, 0.5046, 0.6127], ["Si", 0.6741, 0.8415, 0.613], ["Si", 0.497, 0.9979, 0.6093], ["Si", 0.6715, 0.3348, 0.6098], ["Si", 0.8385, 0.6684, 0.6079], ["Si", 0.8297, 0.1671, 0.6116], ["C", 0.1704, 0.6694, 0.5948], ["C", 0.3355, 0.0047, 0.5945], ["C", 0.1653, 0.1663, 0.5972], ["C", 0.3342, 0.4955, 0.599], ["C", 0.5034, 0.8335, 0.5961], ["C", 0.5074, 0.3399, 0.5954], ["C", 0.6711, 0.6727, 0.5963], ["C", 0.8396, 0.0037, 0.5977], ["C", 0.6648, 0.1648, 0.596], ["C", 0.838, 0.5009, 0.5953], ["C", 0.0029, 0.8338, 0.5945], ["C", 0.9971, 0.3341, 0.5962], ["Si", 0.167, 0.6669, 0.5533], ["Si", 0.3339, 0.0009, 0.5531], ["Si", 0.1655, 0.1667, 0.5545], ["Si", 0.3336, 0.4985, 0.5551], ["Si", 0.501, 0.8332, 0.554], ["Si", 0.5015, 0.3351, 0.5538], ["Si", 0.6668, 0.6678, 0.5543], ["Si", 0.8346, 0.0005, 0.5548], ["Si", 0.6663, 0.1663, 0.554], ["Si", 0.8341, 0.4997, 0.5536], ["Si", 0.0002, 0.8337, 0.5531], ["Si", 0.9991, 0.3332, 0.5542], ["C", 0.1667, 0.5, 0.5397], ["C", 0.3333, 0.8333, 0.5397], ["C", 0.1667, 1.0, 0.5397], ["C", 0.3333, 0.3333, 0.5397], ["C", 0.5, 0.6667, 0.5397], ["C", 0.5, 0.1667, 0.5397], ["C", 0.6667, 0.5, 0.5397], ["C", 0.8333, 0.8333, 0.5397], ["C", 0.6667, 1.0, 0.5397], ["C", 0.8333, 0.3333, 0.5397], ["C", 0.0, 0.6667, 0.5397], ["C", 0.0, 0.1667, 0.5397], ["Si", 0.1667, 0.5, 0.4976], ["Si", 0.3333, 0.8333, 0.4976], ["Si", 0.1667, 1.0, 0.4976], ["Si", 0.3333, 0.3333, 0.4976], ["Si", 0.5, 0.6667, 0.4976], ["Si", 0.5, 0.1667, 0.4976], ["Si", 0.6667, 0.5, 0.4976], ["Si", 0.8333, 0.8333, 0.4976], ["Si", 0.6667, 1.0, 0.4976], ["Si", 0.8333, 0.3333, 0.4976], ["Si", 0.0, 0.6667, 0.4976], ["Si", 0.0, 0.1667, 0.4976], ["C", 0.1667, 0.6667, 0.4835], ["C", 0.3333, 0.0, 0.4835], ["C", 0.1667, 0.1667, 0.4835], ["C", 0.3333, 0.5, 0.4835], ["C", 0.5, 0.8333, 0.4835], ["C", 0.5, 0.3333, 0.4835], ["C", 0.6667, 0.6667, 0.4835], ["C", 0.8333, 0.0, 0.4835], ["C", 0.6667, 0.1667, 0.4835], ["C", 0.8333, 0.5, 0.4835], ["C", 0.0, 0.8333, 0.4835], ["C", 0.0, 0.3333, 0.4835], ["Si", 0.1667, 0.6667, 0.4416], ["Si", 0.3333, 0.0, 0.4416], ["Si", 0.1667, 0.1667, 0.4416], ["Si", 0.3333, 0.5, 0.4416], ["Si", 0.5, 0.8333, 0.4416], ["Si", 0.5, 0.3333, 0.4416], ["Si", 0.6667, 0.6667, 0.4416], ["Si", 0.8333, 0.0, 0.4416], ["Si", 0.6667, 0.1667, 0.4416], ["Si", 0.8333, 0.5, 0.4416], ["Si", 0.0, 0.8333, 0.4416], ["Si", 0.0, 0.3333, 0.4416], ["C", 1.0, 0.5, 0.4277], ["C", 0.1667, 0.8333, 0.4277], ["C", 0.0, 0.0, 0.4277], ["C", 0.1667, 0.3333, 0.4277], ["C", 0.3333, 0.6667, 0.4277], ["C", 0.3333, 0.1667, 0.4277], ["C", 0.5, 0.5, 0.4277], ["C", 0.6667, 0.8333, 0.4277], ["C", 0.5, 1.0, 0.4277], ["C", 0.6667, 0.3333, 0.4277], ["C", 0.8333, 0.6667, 0.4277], ["C", 0.8333, 0.1667, 0.4277], ["Si", 1.0, 0.5, 0.3856], ["Si", 0.1667, 0.8333, 0.3856], ["Si", 0.0, 0.0, 0.3856], ["Si", 0.1667, 0.3333, 0.3856], ["Si", 0.3333, 0.6667, 0.3856], ["Si", 0.3333, 0.1667, 0.3856], ["Si", 0.5, 0.5, 0.3856], ["Si", 0.6667, 0.8333, 0.3856], ["Si", 0.5, 1.0, 0.3856], ["Si", 0.6667, 0.3333, 0.3856], ["Si", 0.8333, 0.6667, 0.3856], ["Si", 0.8333, 0.1667, 0.3856], ["C", 0.1667, 0.6667, 0.3715], ["C", 0.3333, 0.0, 0.3715], ["C", 0.1667, 0.1667, 0.3715], ["C", 0.3333, 0.5, 0.3715], ["C", 0.5, 0.8333, 0.3715], ["C", 0.5, 0.3333, 0.3715], ["C", 0.6667, 0.6667, 0.3715], ["C", 0.8333, 0.0, 0.3715], ["C", 0.6667, 0.1667, 0.3715], ["C", 0.8333, 0.5, 0.3715], ["C", 0.0, 0.8333, 0.3715], ["C", 0.0, 0.3333, 0.3715], ["H", 0.1667, 0.6667, 0.3477], ["H", 0.3333, 0.0, 0.3477], ["H", 0.1667, 0.1667, 0.3477], ["H", 0.3333, 0.5, 0.3477], ["H", 0.5, 0.8333, 0.3477], ["H", 0.5, 0.3333, 0.3477], ["H", 0.6667, 0.6667, 0.3477], ["H", 0.8333, 0.0, 0.3477], ["H", 0.6667, 0.1667, 0.3477], ["H", 0.8333, 0.5, 0.3477], ["H", 0.0, 0.8333, 0.3477], ["H", 0.0, 0.3333, 0.3477], ["Si", 0.0016, 0.5038, 0.9989], ["Si", 0.1706, 0.8405, 0.0033], ["Si", 0.9989, 0.9981, 0.9983], ["Si", 0.1651, 0.3278, 0.9957], ["Si", 0.3315, 0.6757, 0.9992], ["Si", 0.3326, 0.1704, 0.0009], ["Si", 0.5062, 0.5172, 0.9978], ["Si", 0.6661, 0.8384, 0.0018], ["Si", 0.503, 0.0095, 0.0044], ["Si", 0.6641, 0.3388, 0.0008], ["Si", 0.8357, 0.6726, 0.0018], ["Si", 0.8338, 0.1719, 0.9993], ["C", 0.1648, 0.6698, 0.0143], ["C", 0.3358, 0.0076, 0.0164], ["C", 0.1651, 0.1666, 0.013], ["C", 0.3315, 0.504, 0.0108], ["C", 0.4987, 0.8385, 0.0149], ["C", 0.4987, 0.3421, 0.0129], ["C", 0.6692, 0.6731, 0.0151], ["C", 0.8355, 0.0046, 0.0133], ["C", 0.6698, 0.1748, 0.0153], ["C", 0.8336, 0.5025, 0.0133], ["C", 0.0018, 0.8374, 0.015], ["C", 0.0044, 0.3374, 0.0126], ["Si", 0.1661, 0.6662, 0.0562], ["Si", 0.3336, 0.0017, 0.0575], ["Si", 0.166, 0.1668, 0.0555], ["Si", 0.3323, 0.5, 0.0546], ["Si", 0.4994, 0.8335, 0.0566], ["Si", 0.4995, 0.3352, 0.0557], ["Si", 0.6667, 0.6673, 0.0565], ["Si", 0.8345, 0.0012, 0.0556], ["Si", 0.6678, 0.1685, 0.0568], ["Si", 0.8335, 0.5, 0.0559], ["Si", 0.0001, 0.8345, 0.0566], ["Si", 0.0016, 0.3341, 0.0551], ["C", 0.1667, 0.5, 0.0699], ["C", 0.3333, 0.8333, 0.0699], ["C", 0.1667, 1.0, 0.0699], ["C", 0.3333, 0.3333, 0.0699], ["C", 0.5, 0.6667, 0.0699], ["C", 0.5, 0.1667, 0.0699], ["C", 0.6667, 0.5, 0.0699], ["C", 0.8333, 0.8333, 0.0699], ["C", 0.6667, 1.0, 0.0699], ["C", 0.8333, 0.3333, 0.0699], ["C", 0.0, 0.6667, 0.0699], ["C", 0.0, 0.1667, 0.0699], ["Si", 0.1667, 0.5, 0.112], ["Si", 0.3333, 0.8333, 0.112], ["Si", 0.1667, 1.0, 0.112], ["Si", 0.3333, 0.3333, 0.112], ["Si", 0.5, 0.6667, 0.112], ["Si", 0.5, 0.1667, 0.112], ["Si", 0.6667, 0.5, 0.112], ["Si", 0.8333, 0.8333, 0.112], ["Si", 0.6667, 1.0, 0.112], ["Si", 0.8333, 0.3333, 0.112], ["Si", 0.0, 0.6667, 0.112], ["Si", 0.0, 0.1667, 0.112], ["C", 0.1667, 0.6667, 0.126], ["C", 0.3333, 0.0, 0.126], ["C", 0.1667, 0.1667, 0.126], ["C", 0.3333, 0.5, 0.126], ["C", 0.5, 0.8333, 0.126], ["C", 0.5, 0.3333, 0.126], ["C", 0.6667, 0.6667, 0.126], ["C", 0.8333, 0.0, 0.126], ["C", 0.6667, 0.1667, 0.126], ["C", 0.8333, 0.5, 0.126], ["C", 0.0, 0.8333, 0.126], ["C", 0.0, 0.3333, 0.126], ["Si", 0.1667, 0.6667, 0.168], ["Si", 0.3333, 0.0, 0.168], ["Si", 0.1667, 0.1667, 0.168], ["Si", 0.3333, 0.5, 0.168], ["Si", 0.5, 0.8333, 0.168], ["Si", 0.5, 0.3333, 0.168], ["Si", 0.6667, 0.6667, 0.168], ["Si", 0.8333, 0.0, 0.168], ["Si", 0.6667, 0.1667, 0.168], ["Si", 0.8333, 0.5, 0.168], ["Si", 0.0, 0.8333, 0.168], ["Si", 0.0, 0.3333, 0.168], ["C", 1.0, 0.5, 0.1819], ["C", 0.1667, 0.8333, 0.1819], ["C", 0.0, 0.0, 0.1819], ["C", 0.1667, 0.3333, 0.1819], ["C", 0.3333, 0.6667, 0.1819], ["C", 0.3333, 0.1667, 0.1819], ["C", 0.5, 0.5, 0.1819], ["C", 0.6667, 0.8333, 0.1819], ["C", 0.5, 1.0, 0.1819], ["C", 0.6667, 0.3333, 0.1819], ["C", 0.8333, 0.6667, 0.1819], ["C", 0.8333, 0.1667, 0.1819], ["Si", 1.0, 0.5, 0.224], ["Si", 0.1667, 0.8333, 0.224], ["Si", 0.0, 0.0, 0.224], ["Si", 0.1667, 0.3333, 0.224], ["Si", 0.3333, 0.6667, 0.224], ["Si", 0.3333, 0.1667, 0.224], ["Si", 0.5, 0.5, 0.224], ["Si", 0.6667, 0.8333, 0.224], ["Si", 0.5, 1.0, 0.224], ["Si", 0.6667, 0.3333, 0.224], ["Si", 0.8333, 0.6667, 0.224], ["Si", 0.8333, 0.1667, 0.224], ["C", 0.1667, 0.6667, 0.2381], ["C", 0.3333, 0.0, 0.2381], ["C", 0.1667, 0.1667, 0.2381], ["C", 0.3333, 0.5, 0.2381], ["C", 0.5, 0.8333, 0.2381], ["C", 0.5, 0.3333, 0.2381], ["C", 0.6667, 0.6667, 0.2381], ["C", 0.8333, 0.0, 0.2381], ["C", 0.6667, 0.1667, 0.2381], ["C", 0.8333, 0.5, 0.2381], ["C", 0.0, 0.8333, 0.2381], ["C", 0.0, 0.3333, 0.2381], ["H", 0.1667, 0.6667, 0.2619], ["H", 0.3333, 0.0, 0.2619], ["H", 0.1667, 0.1667, 0.2619], ["H", 0.3333, 0.5, 0.2619], ["H", 0.5, 0.8333, 0.2619], ["H", 0.5, 0.3333, 0.2619], ["H", 0.6667, 0.6667, 0.2619], ["H", 0.8333, 0.0, 0.2619], ["H", 0.6667, 0.1667, 0.2619], ["H", 0.8333, 0.5, 0.2619], ["H", 0.0, 0.8333, 0.2619], ["H", 0.0, 0.3333, 0.2619], ["N", 0.3699, 0.9284, 0.9201], ["O", 0.7702, 0.7946, 0.6959], ["O", 0.0062, 0.5005, 0.9621], ["O", 0.6488, 0.8285, 0.9663], ["Si", 0.4646, 0.8011, 0.7096], ["Al", 0.9913, 0.3261, 0.9445], ["Al", 0.7464, 0.1799, 0.7875], ["Al", 0.131, 0.9846, 0.7289], ["N", 0.3409, 0.8457, 0.801], ["N", 0.631, 0.953, 0.7034], ["N", 0.9077, 0.355, 0.6987], ["Si", 0.9924, 0.9716, 0.8344], ["Si", 0.3917, 0.923, 0.7667], ["N", 0.3169, 0.8086, 0.6971], ["N", 0.5563, 0.0836, 0.7624], ["Si", 0.4741, 0.0502, 0.893], ["Si", 0.166, 0.7642, 0.718], ["Al", 0.7981, 0.3361, 0.8847], ["N", 0.3281, 0.1594, 0.96], ["N", 0.188, 0.8233, 0.8662], ["O", 0.2022, 0.8654, 0.9675], ["N", 0.819, 0.3931, 0.8014], ["N", 0.2282, 0.8836, 0.7499], ["N", 0.8653, 0.8608, 0.8067], ["N", 0.6994, 0.8813, 0.8592], ["Si", 0.7081, 0.5051, 0.6613], ["N", 0.6836, 0.8519, 0.6507], ["N", 0.4712, 0.3573, 0.9064], ["N", 0.7608, 0.7782, 0.9202], ["O", 0.4212, 0.2281, 0.7517], ["Al", 0.9828, 0.5721, 0.9223], ["O", 0.8124, 0.1894, 0.8698], ["N", 0.1821, 0.0913, 0.906], ["N", 0.2384, 0.2986, 0.7943], ["O", 0.0205, 0.1382, 0.8352], ["N", 0.0936, 0.6069, 0.7381], ["Si", 0.3308, 0.8336, 0.6596], ["N", 0.3422, 0.1842, 0.6463], ["N", 0.5979, 0.4311, 0.7907], ["Si", 0.2017, 0.0405, 0.6619], ["N", 0.4795, 0.9869, 0.6475], ["Si", 0.6927, 0.4265, 0.8227], ["Al", 0.6024, 0.6823, 0.6724], ["O", 0.8491, 0.6851, 0.9659], ["N", 0.0446, 0.33, 0.7518], ["N", 0.731, 0.3442, 0.7443], ["O", 0.6607, 0.7496, 0.7658], ["Si", 0.7063, 0.0474, 0.8527], ["N", 0.5293, 0.5387, 0.9597], ["O", 0.6846, 0.0706, 0.8187], ["N", 0.4849, 0.7369, 0.9162], ["N", 0.808, 0.056, 0.7655], ["N", 0.5766, 0.2187, 0.7005], ["Si", 0.9492, 0.2424, 0.6733], ["O", 0.7824, 0.6166, 0.8242], ["Si", 0.0516, 0.4427, 0.7236], ["O", 0.7987, 0.4965, 0.9058], ["Al", 0.5334, 0.5682, 0.7783], ["N", 0.3533, 0.4657, 0.7532], ["N", 0.3117, 0.3161, 0.8554], ["N", 0.4803, 0.6566, 0.7035], ["O", 0.1627, 0.1609, 0.7431], ["O", 0.0369, 0.5225, 0.6473], ["Si", 0.7516, 0.4607, 0.7709], ["O", 0.6404, 0.327, 0.9633], ["Si", 0.8194, 0.8975, 0.77], ["N", 0.1715, 0.0294, 0.8256], ["Si", 0.1834, 0.6572, 0.8729], ["Al", 0.8504, 0.7208, 0.7218], ["Al", 0.4174, 0.519, 0.8515], ["O", 0.3299, 0.7022, 0.9636], ["Al", 0.9776, 0.132, 0.7373], ["N", 0.6786, 0.3404, 0.6481], ["N", 0.8061, 0.1636, 0.6499], ["N", 0.176, 0.5429, 0.7973], ["Al", 0.0083, 0.5189, 0.8185], ["Si", 0.5949, 0.707, 0.9396], ["N", 0.1409, 0.2857, 0.9569], ["Si", 0.0015, 0.7937, 0.6631], ["Si", 0.5543, 0.2106, 0.7389], ["N", 0.8475, 0.6392, 0.7624], ["N", 0.7483, 0.5277, 0.6989], ["N", 0.9267, 0.1046, 0.6967], ["O", 0.4995, 0.0391, 0.9675], ["Si", 0.3076, 0.2803, 0.76], ["N", 0.6762, 0.3663, 0.8569], ["O", 0.0369, 0.5243, 0.8568], ["N", 0.6221, 0.6245, 0.869], ["Si", 0.3373, 0.9986, 0.9507], ["Al", 0.6424, 0.4704, 0.8854], ["N", 0.8228, 0.1847, 0.9622], ["N", 0.1782, 0.6304, 0.9103], ["Si", 0.3337, 0.7399, 0.928], ["Al", 0.2102, 0.8789, 0.8262], ["Al", 0.4125, 0.2407, 0.6849], ["O", 0.3929, 0.3724, 0.703], ["N", 0.193, 0.4791, 0.6999], ["Al", 0.668, 0.1837, 0.9476], ["O", 0.9338, 0.3755, 0.913], ["Al", 0.6811, 0.7238, 0.8301], ["Al", 0.355, 0.6859, 0.8152], ["O", 0.4567, 0.8266, 0.7476], ["N", 0.8553, 0.6593, 0.6461], ["Si", 0.769, 0.7951, 0.8824], ["N", 0.9445, 0.8732, 0.8679], ["Si", 0.8992, 0.7158, 0.7968], ["N", 0.0236, 0.9643, 0.6504], ["N", 0.05, 0.7131, 0.8071], ["Si", 0.1764, 0.5084, 0.6619], ["N", 0.3398, 0.6591, 0.8572], ["O", 0.3978, 0.119, 0.8736], ["N", 0.2519, 0.0664, 0.6972], ["N", 0.0308, 0.785, 0.7013], ["Si", 0.9153, 0.8126, 0.9404], ["Al", 0.5105, 0.7872, 0.8769], ["Si", 0.3368, 0.2266, 0.8857], ["N", 0.9408, 0.9162, 0.7441], ["Al", 0.1494, 0.6965, 0.7746], ["Si", 0.1859, 0.4135, 0.7762], ["N", 0.1213, 0.3317, 0.6511], ["Al", 0.6469, 0.9901, 0.7425], ["Si", 0.7602, 0.3786, 0.7062], ["O", 0.6208, 0.1783, 0.9102], ["Si", 0.3519, 0.4899, 0.7127], ["Si", 0.1529, 0.1339, 0.9425], ["Si", 0.1995, 0.2063, 0.8272], ["N", 0.5587, 0.52, 0.6506], ["Si", 0.7727, 0.949, 0.6829], ["Al", 0.6303, 0.153, 0.664], ["N", 0.1794, 0.8484, 0.6477], ["O", 0.5352, 0.9715, 0.8704], ["N", 0.4928, 0.6243, 0.8145], ["N", 0.0083, 0.9817, 0.9594], ["N", 0.3221, 0.6703, 0.6479], ["Al", 0.4986, 0.3625, 0.9452], ["N", 0.0214, 0.7761, 0.9189], ["Si", 0.0926, 0.8831, 0.8887]]}, "structure_after_r2scan": {"lattice_angstrom": [[9.228, 5.328, 0.0], [-9.228, 5.328, 0.0], [0.0, 0.0, 44.955]], "sites_fractional": [["Si", 0.0048, 0.5022, 0.6098], ["Si", 0.1704, 0.8349, 0.6069], ["Si", 0.0031, 0.9917, 0.6114], ["Si", 0.1549, 0.3243, 0.6119], ["Si", 0.3353, 0.6637, 0.6087], ["Si", 0.3403, 0.1737, 0.6087], ["Si", 0.5117, 0.5017, 0.6121], ["Si", 0.6731, 0.8383, 0.6125], ["Si", 0.4954, 0.9941, 0.6088], ["Si", 0.67, 0.3319, 0.6092], ["Si", 0.8374, 0.6653, 0.6076], ["Si", 0.829, 0.1646, 0.6109], ["C", 0.1697, 0.6672, 0.5946], ["C", 0.3345, 0.0021, 0.5943], ["C", 0.165, 0.164, 0.5969], ["C", 0.3335, 0.493, 0.5987], ["C", 0.5026, 0.8306, 0.5958], ["C", 0.5061, 0.337, 0.5952], ["C", 0.6704, 0.6704, 0.5961], ["C", 0.8389, 0.0014, 0.5975], ["C", 0.6637, 0.1621, 0.5957], ["C", 0.8367, 0.4981, 0.5951], ["C", 0.002, 0.8309, 0.5944], ["C", 0.9963, 0.3318, 0.5958], ["Si", 0.1668, 0.6666, 0.5531], ["Si", 0.3336, 0.0004, 0.553], ["Si", 0.1653, 0.1661, 0.5543], ["Si", 0.3334, 0.4979, 0.5548], ["Si", 0.5008, 0.8326, 0.5539], ["Si", 0.5012, 0.3345, 0.5537], ["Si", 0.6668, 0.6675, 0.5541], ["Si", 0.8347, 0.0002, 0.5546], ["Si", 0.666, 0.1658, 0.5537], ["Si", 0.834, 0.4991, 0.5534], ["Si", 0.0001, 0.8331, 0.5529], ["Si", 0.9988, 0.3327, 0.554], ["C", 0.1667, 0.5, 0.5397], ["C", 0.3333, 0.8333, 0.5397], ["C", 0.1667, 1.0, 0.5397], ["C", 0.3333, 0.3333, 0.5397], ["C", 0.5, 0.6667, 0.5397], ["C", 0.5, 0.1667, 0.5397], ["C", 0.6667, 0.5, 0.5397], ["C", 0.8333, 0.8333, 0.5397], ["C", 0.6667, 1.0, 0.5397], ["C", 0.8333, 0.3333, 0.5397], ["C", 0.0, 0.6667, 0.5397], ["C", 0.0, 0.1667, 0.5397], ["Si", 0.1667, 0.5, 0.4976], ["Si", 0.3333, 0.8333, 0.4976], ["Si", 0.1667, 1.0, 0.4976], ["Si", 0.3333, 0.3333, 0.4976], ["Si", 0.5, 0.6667, 0.4976], ["Si", 0.5, 0.1667, 0.4976], ["Si", 0.6667, 0.5, 0.4976], ["Si", 0.8333, 0.8333, 0.4976], ["Si", 0.6667, 1.0, 0.4976], ["Si", 0.8333, 0.3333, 0.4976], ["Si", 0.0, 0.6667, 0.4976], ["Si", 0.0, 0.1667, 0.4976], ["C", 0.1667, 0.6667, 0.4835], ["C", 0.3333, 0.0, 0.4835], ["C", 0.1667, 0.1667, 0.4835], ["C", 0.3333, 0.5, 0.4835], ["C", 0.5, 0.8333, 0.4835], ["C", 0.5, 0.3333, 0.4835], ["C", 0.6667, 0.6667, 0.4835], ["C", 0.8333, 0.0, 0.4835], ["C", 0.6667, 0.1667, 0.4835], ["C", 0.8333, 0.5, 0.4835], ["C", 0.0, 0.8333, 0.4835], ["C", 0.0, 0.3333, 0.4835], ["Si", 0.1667, 0.6667, 0.4416], ["Si", 0.3333, 0.0, 0.4416], ["Si", 0.1667, 0.1667, 0.4416], ["Si", 0.3333, 0.5, 0.4416], ["Si", 0.5, 0.8333, 0.4416], ["Si", 0.5, 0.3333, 0.4416], ["Si", 0.6667, 0.6667, 0.4416], ["Si", 0.8333, 0.0, 0.4416], ["Si", 0.6667, 0.1667, 0.4416], ["Si", 0.8333, 0.5, 0.4416], ["Si", 0.0, 0.8333, 0.4416], ["Si", 0.0, 0.3333, 0.4416], ["C", 1.0, 0.5, 0.4277], ["C", 0.1667, 0.8333, 0.4277], ["C", 0.0, 0.0, 0.4277], ["C", 0.1667, 0.3333, 0.4277], ["C", 0.3333, 0.6667, 0.4277], ["C", 0.3333, 0.1667, 0.4277], ["C", 0.5, 0.5, 0.4277], ["C", 0.6667, 0.8333, 0.4277], ["C", 0.5, 1.0, 0.4277], ["C", 0.6667, 0.3333, 0.4277], ["C", 0.8333, 0.6667, 0.4277], ["C", 0.8333, 0.1667, 0.4277], ["Si", 1.0, 0.5, 0.3856], ["Si", 0.1667, 0.8333, 0.3856], ["Si", 0.0, 0.0, 0.3856], ["Si", 0.1667, 0.3333, 0.3856], ["Si", 0.3333, 0.6667, 0.3856], ["Si", 0.3333, 0.1667, 0.3856], ["Si", 0.5, 0.5, 0.3856], ["Si", 0.6667, 0.8333, 0.3856], ["Si", 0.5, 1.0, 0.3856], ["Si", 0.6667, 0.3333, 0.3856], ["Si", 0.8333, 0.6667, 0.3856], ["Si", 0.8333, 0.1667, 0.3856], ["C", 0.1667, 0.6667, 0.3715], ["C", 0.3333, 0.0, 0.3715], ["C", 0.1667, 0.1667, 0.3715], ["C", 0.3333, 0.5, 0.3715], ["C", 0.5, 0.8333, 0.3715], ["C", 0.5, 0.3333, 0.3715], ["C", 0.6667, 0.6667, 0.3715], ["C", 0.8333, 0.0, 0.3715], ["C", 0.6667, 0.1667, 0.3715], ["C", 0.8333, 0.5, 0.3715], ["C", 0.0, 0.8333, 0.3715], ["C", 0.0, 0.3333, 0.3715], ["H", 0.1667, 0.6667, 0.3477], ["H", 0.3333, 0.0, 0.3477], ["H", 0.1667, 0.1667, 0.3477], ["H", 0.3333, 0.5, 0.3477], ["H", 0.5, 0.8333, 0.3477], ["H", 0.5, 0.3333, 0.3477], ["H", 0.6667, 0.6667, 0.3477], ["H", 0.8333, 0.0, 0.3477], ["H", 0.6667, 0.1667, 0.3477], ["H", 0.8333, 0.5, 0.3477], ["H", 0.0, 0.8333, 0.3477], ["H", 0.0, 0.3333, 0.3477], ["Si", 0.9996, 0.501, 0.9987], ["Si", 0.1684, 0.8369, 0.003], ["Si", 0.9964, 0.9947, 0.998], ["Si", 0.1634, 0.325, 0.9956], ["Si", 0.3296, 0.6722, 0.9992], ["Si", 0.3307, 0.167, 0.0007], ["Si", 0.5046, 0.5143, 0.9975], ["Si", 0.6641, 0.8351, 0.0015], ["Si", 0.5008, 0.0059, 0.0042], ["Si", 0.6624, 0.3361, 0.0005], ["Si", 0.8341, 0.6698, 0.0017], ["Si", 0.8311, 0.1684, 0.999], ["C", 0.1633, 0.667, 0.0141], ["C", 0.334, 0.0046, 0.0162], ["C", 0.1635, 0.1638, 0.0128], ["C", 0.3303, 0.5015, 0.0107], ["C", 0.4973, 0.8359, 0.0146], ["C", 0.4969, 0.339, 0.0127], ["C", 0.6678, 0.6706, 0.015], ["C", 0.8334, 0.0017, 0.013], ["C", 0.6674, 0.1719, 0.015], ["C", 0.832, 0.5001, 0.0131], ["C", 0.0004, 0.8347, 0.0149], ["C", 0.0023, 0.3346, 0.0124], ["Si", 0.1657, 0.6657, 0.0561], ["Si", 0.3333, 0.0012, 0.0573], ["Si", 0.1656, 0.1662, 0.0554], ["Si", 0.332, 0.4997, 0.0545], ["Si", 0.4992, 0.8333, 0.0565], ["Si", 0.4991, 0.3347, 0.0556], ["Si", 0.6665, 0.6669, 0.0563], ["Si", 0.8341, 0.0004, 0.0555], ["Si", 0.6675, 0.168, 0.0566], ["Si", 0.8332, 0.4995, 0.0558], ["Si", 0.9998, 0.834, 0.0564], ["Si", 0.0014, 0.3337, 0.055], ["C", 0.1667, 0.5, 0.0699], ["C", 0.3333, 0.8333, 0.0699], ["C", 0.1667, 1.0, 0.0699], ["C", 0.3333, 0.3333, 0.0699], ["C", 0.5, 0.6667, 0.0699], ["C", 0.5, 0.1667, 0.0699], ["C", 0.6667, 0.5, 0.0699], ["C", 0.8333, 0.8333, 0.0699], ["C", 0.6667, 1.0, 0.0699], ["C", 0.8333, 0.3333, 0.0699], ["C", 0.0, 0.6667, 0.0699], ["C", 0.0, 0.1667, 0.0699], ["Si", 0.1667, 0.5, 0.112], ["Si", 0.3333, 0.8333, 0.112], ["Si", 0.1667, 1.0, 0.112], ["Si", 0.3333, 0.3333, 0.112], ["Si", 0.5, 0.6667, 0.112], ["Si", 0.5, 0.1667, 0.112], ["Si", 0.6667, 0.5, 0.112], ["Si", 0.8333, 0.8333, 0.112], ["Si", 0.6667, 1.0, 0.112], ["Si", 0.8333, 0.3333, 0.112], ["Si", 0.0, 0.6667, 0.112], ["Si", 0.0, 0.1667, 0.112], ["C", 0.1667, 0.6667, 0.126], ["C", 0.3333, 0.0, 0.126], ["C", 0.1667, 0.1667, 0.126], ["C", 0.3333, 0.5, 0.126], ["C", 0.5, 0.8333, 0.126], ["C", 0.5, 0.3333, 0.126], ["C", 0.6667, 0.6667, 0.126], ["C", 0.8333, 0.0, 0.126], ["C", 0.6667, 0.1667, 0.126], ["C", 0.8333, 0.5, 0.126], ["C", 0.0, 0.8333, 0.126], ["C", 0.0, 0.3333, 0.126], ["Si", 0.1667, 0.6667, 0.168], ["Si", 0.3333, 0.0, 0.168], ["Si", 0.1667, 0.1667, 0.168], ["Si", 0.3333, 0.5, 0.168], ["Si", 0.5, 0.8333, 0.168], ["Si", 0.5, 0.3333, 0.168], ["Si", 0.6667, 0.6667, 0.168], ["Si", 0.8333, 0.0, 0.168], ["Si", 0.6667, 0.1667, 0.168], ["Si", 0.8333, 0.5, 0.168], ["Si", 0.0, 0.8333, 0.168], ["Si", 0.0, 0.3333, 0.168], ["C", 1.0, 0.5, 0.1819], ["C", 0.1667, 0.8333, 0.1819], ["C", 0.0, 0.0, 0.1819], ["C", 0.1667, 0.3333, 0.1819], ["C", 0.3333, 0.6667, 0.1819], ["C", 0.3333, 0.1667, 0.1819], ["C", 0.5, 0.5, 0.1819], ["C", 0.6667, 0.8333, 0.1819], ["C", 0.5, 1.0, 0.1819], ["C", 0.6667, 0.3333, 0.1819], ["C", 0.8333, 0.6667, 0.1819], ["C", 0.8333, 0.1667, 0.1819], ["Si", 1.0, 0.5, 0.224], ["Si", 0.1667, 0.8333, 0.224], ["Si", 0.0, 0.0, 0.224], ["Si", 0.1667, 0.3333, 0.224], ["Si", 0.3333, 0.6667, 0.224], ["Si", 0.3333, 0.1667, 0.224], ["Si", 0.5, 0.5, 0.224], ["Si", 0.6667, 0.8333, 0.224], ["Si", 0.5, 1.0, 0.224], ["Si", 0.6667, 0.3333, 0.224], ["Si", 0.8333, 0.6667, 0.224], ["Si", 0.8333, 0.1667, 0.224], ["C", 0.1667, 0.6667, 0.2381], ["C", 0.3333, 0.0, 0.2381], ["C", 0.1667, 0.1667, 0.2381], ["C", 0.3333, 0.5, 0.2381], ["C", 0.5, 0.8333, 0.2381], ["C", 0.5, 0.3333, 0.2381], ["C", 0.6667, 0.6667, 0.2381], ["C", 0.8333, 0.0, 0.2381], ["C", 0.6667, 0.1667, 0.2381], ["C", 0.8333, 0.5, 0.2381], ["C", 0.0, 0.8333, 0.2381], ["C", 0.0, 0.3333, 0.2381], ["H", 0.1667, 0.6667, 0.2619], ["H", 0.3333, 0.0, 0.2619], ["H", 0.1667, 0.1667, 0.2619], ["H", 0.3333, 0.5, 0.2619], ["H", 0.5, 0.8333, 0.2619], ["H", 0.5, 0.3333, 0.2619], ["H", 0.6667, 0.6667, 0.2619], ["H", 0.8333, 0.0, 0.2619], ["H", 0.6667, 0.1667, 0.2619], ["H", 0.8333, 0.5, 0.2619], ["H", 0.0, 0.8333, 0.2619], ["H", 0.0, 0.3333, 0.2619], ["N", 0.3655, 0.9209, 0.92], ["O", 0.7677, 0.7837, 0.6954], ["O", 0.0029, 0.4946, 0.9618], ["O", 0.6464, 0.823, 0.9659], ["Si", 0.4612, 0.7899, 0.7094], ["Al", 0.9879, 0.3204, 0.9445], ["Al", 0.7417, 0.1667, 0.7874], ["Al", 0.1271, 0.9727, 0.7279], ["N", 0.3351, 0.8306, 0.8005], ["N", 0.6279, 0.9413, 0.7037], ["N", 0.9074, 0.3487, 0.698], ["Si", 0.9891, 0.96, 0.834], ["Si", 0.3875, 0.9111, 0.7666], ["N", 0.3143, 0.799, 0.6969], ["N", 0.5525, 0.0715, 0.7622], ["Si", 0.4711, 0.0412, 0.8931], ["Si", 0.1631, 0.7535, 0.7178], ["Al", 0.7941, 0.3248, 0.8846], ["N", 0.3249, 0.1544, 0.9596], ["N", 0.1815, 0.8094, 0.8657], ["O", 0.1999, 0.8606, 0.9672], ["N", 0.8156, 0.3791, 0.801], ["N", 0.2253, 0.8725, 0.7495], ["N", 0.8617, 0.8485, 0.8063], ["N", 0.6948, 0.8699, 0.8586], ["Si", 0.7073, 0.4996, 0.661], ["N", 0.6829, 0.8463, 0.6504], ["N", 0.4676, 0.3473, 0.906], ["N", 0.7575, 0.7714, 0.9199], ["O", 0.4186, 0.2164, 0.751], ["Al", 0.9789, 0.5638, 0.9221], ["O", 0.8077, 0.1782, 0.8695], ["N", 0.1789, 0.0833, 0.9058], ["N", 0.2364, 0.2855, 0.7935], ["O", 0.0179, 0.1267, 0.834], ["N", 0.0917, 0.5962, 0.7378], ["Si", 0.3295, 0.8275, 0.6595], ["N", 0.3408, 0.1775, 0.6461], ["N", 0.5944, 0.4167, 0.7903], ["Si", 0.2013, 0.0326, 0.6615], ["N", 0.4782, 0.9804, 0.6472], ["Si", 0.6891, 0.4134, 0.8224], ["Al", 0.6014, 0.6758, 0.6718], ["O", 0.846, 0.68, 0.9657], ["N", 0.0424, 0.3177, 0.7512], ["N", 0.7275, 0.3325, 0.7437], ["O", 0.656, 0.7372, 0.7656], ["Si", 0.7008, 0.0356, 0.8526], ["N", 0.5256, 0.5325, 0.9591], ["O", 0.6768, 0.0578, 0.8186], ["N", 0.4811, 0.7298, 0.916], ["N", 0.8048, 0.0447, 0.7655], ["N", 0.5751, 0.21, 0.6998], ["Si", 0.9466, 0.2345, 0.6728], ["O", 0.7773, 0.6032, 0.8238], ["Si", 0.0501, 0.432, 0.7233], ["O", 0.7949, 0.4865, 0.9055], ["Al", 0.5295, 0.5541, 0.7782], ["N", 0.3501, 0.4539, 0.7526], ["N", 0.3094, 0.3038, 0.8545], ["N", 0.478, 0.6464, 0.7028], ["O", 0.1592, 0.148, 0.7426], ["O", 0.0361, 0.5189, 0.6467], ["Si", 0.7484, 0.4477, 0.7706], ["O", 0.6366, 0.322, 0.9629], ["Si", 0.8156, 0.8852, 0.7696], ["N", 0.1672, 0.0162, 0.8248], ["Si", 0.1798, 0.6454, 0.8727], ["Al", 0.8468, 0.708, 0.7213], ["Al", 0.4142, 0.5068, 0.8514], ["O", 0.3264, 0.6954, 0.9634], ["Al", 0.9743, 0.1192, 0.7367], ["N", 0.6765, 0.3355, 0.6476], ["N", 0.8047, 0.1607, 0.6491], ["N", 0.1724, 0.5298, 0.7967], ["Al", 0.0047, 0.5054, 0.818], ["Si", 0.5917, 0.7008, 0.9395], ["N", 0.1373, 0.2801, 0.9566], ["Si", 0.9996, 0.7879, 0.6629], ["Si", 0.5515, 0.1981, 0.7383], ["N", 0.842, 0.6262, 0.7621], ["N", 0.7473, 0.5192, 0.6986], ["N", 0.9231, 0.0955, 0.6961], ["O", 0.4971, 0.0347, 0.9671], ["Si", 0.3042, 0.2683, 0.7591], ["N", 0.6726, 0.3546, 0.8566], ["O", 0.0349, 0.5128, 0.8562], ["N", 0.6193, 0.6137, 0.8688], ["Si", 0.3347, 0.9932, 0.9506], ["Al", 0.6391, 0.459, 0.8851], ["N", 0.8198, 0.1801, 0.9618], ["N", 0.1748, 0.6218, 0.9101], ["Si", 0.3299, 0.7325, 0.928], ["Al", 0.2046, 0.8644, 0.8258], ["Al", 0.4101, 0.2305, 0.6846], ["O", 0.3913, 0.3626, 0.7026], ["N", 0.1916, 0.4703, 0.6995], ["Al", 0.6652, 0.1794, 0.9474], ["O", 0.9323, 0.3674, 0.9124], ["Al", 0.6774, 0.711, 0.8298], ["Al", 0.3507, 0.6717, 0.8149], ["O", 0.4511, 0.8137, 0.7475], ["N", 0.8548, 0.6538, 0.6458], ["Si", 0.7651, 0.7841, 0.882], ["N", 0.9412, 0.8635, 0.8675], ["Si", 0.8947, 0.7028, 0.7965], ["N", 0.0239, 0.959, 0.6498], ["N", 0.0454, 0.6995, 0.8064], ["Si", 0.1731, 0.5024, 0.6615], ["N", 0.3355, 0.6461, 0.8569], ["O", 0.3941, 0.1084, 0.8734], ["N", 0.2501, 0.0568, 0.6968], ["N", 0.0292, 0.7761, 0.701], ["Si", 0.9122, 0.8064, 0.9402], ["Al", 0.5061, 0.7757, 0.8766], ["Si", 0.333, 0.2164, 0.8855], ["N", 0.9364, 0.9049, 0.7435], ["Al", 0.147, 0.6845, 0.7742], ["Si", 0.1821, 0.4, 0.7757], ["N", 0.1177, 0.3265, 0.6505], ["Al", 0.6423, 0.9758, 0.7428], ["Si", 0.7589, 0.3699, 0.7058], ["O", 0.6184, 0.1698, 0.9099], ["Si", 0.3499, 0.4802, 0.7122], ["Si", 0.1502, 0.1286, 0.9422], ["Si", 0.1972, 0.1936, 0.8265], ["N", 0.5589, 0.5154, 0.6499], ["Si", 0.7697, 0.9388, 0.6831], ["Al", 0.6291, 0.1482, 0.663], ["N", 0.1791, 0.8446, 0.6474], ["O", 0.5309, 0.961, 0.8704], ["N", 0.4885, 0.6103, 0.8143], ["N", 0.0061, 0.9763, 0.9589], ["N", 0.319, 0.6644, 0.6474], ["Al", 0.4941, 0.3561, 0.9449], ["N", 0.016, 0.7662, 0.9186], ["Si", 0.0889, 0.8716, 0.8884]]}, "definitions": "The barrier for holes is the channel's valence edge less the insulator's, and that for electrons is the insulator's conduction edge less the channel's. By our own rule, the glass's valence edge passes over one filled level for every 20 anions, which in oxides usually puts it 0.2 to 0.7 eV under the highest, and with nitrogen can put it further. Its conduction edge passes over up to as many empty levels that are spread over fewer than ten atoms.", "run_times": ["r²SCAN and HSE06 on the channel's crystal (8 atoms): 8 s on 16 vCPUs (Intel Xeon).", "melt, quench and vibrations of the glass with PET-MAD, 6 runs (133 atoms): 3,503 to 4,142 s each on 4 vCPUs (AMD EPYC).", "r²SCAN relaxation of the glass in the DFT code, 5 runs (133 atoms): 135 to 203 s each on 16 vCPUs (Intel Xeon).", "levels of the glass in the DFT code, once with HSE06 and twice with dielectric-dependent PBE0, 5 runs (133 atoms): 244 to 558 s each on 16 vCPUs (Intel Xeon).", "r²SCAN relaxation of the glass in the DFT code, with no result: 449 s on 16 vCPUs (Intel Xeon).", "melt and quench of the insulator on the channel with PET-MAD, 10 runs (305 atoms): 1,590 to 4,075 s each on 16 vCPUs (AMD EPYC).", "r²SCAN relaxation of the stack in the DFT code, 10 runs (401 atoms): 188 to 336 s each on 16 vCPUs (Intel Xeon)."]}